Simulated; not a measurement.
{"material": "amorphous SiO₂/largely crystalline HfO₂ with an oxide layer of 75% Y and 25% Lu", "family": "dipole layers between amorphous silica and largely crystalline hafnia", "design": {"dopant": "Y", "codopant": "Lu", "share": 25}, "added_cations_1e14_per_cm2": {"Lu": 1.81, "Y": 5.44}, "method": "Learned potentials made this structure. NEP89 quenched the two films, and PET-MAD relaxed them, and then, with every mass set to 25 u, melted the middle of the stack at 5000 K, held it at 3200 K for 4.5 ps, cooled it to 1400 K in 9 ps and then to 100 K, and relaxed it. r²SCAN at 500 eV (PAW, Γ point, dipole correction) then relaxed it for up to 12 steps, towards 0.12 eV/Å. Atoms tagged 0 stayed where the potentials put them, and those tagged 2 moved as one body. The undoped stacks' and crystalline oxides' values were calculated beforehand in the DFT code, with the same PAW files. A threshold shift is the vacuum step of a blank, which is the same stack with a layer of HfO₂, less this stack's.", "check_against_measurements": "This method missed its check: for six elements, differences between mean shifts were 0.32 V off, where 0.25 was allowed and predicting no change gives 0.44. That supports a large change's direction, and not its size. The other quantities are unchecked. No measured shift was compared for Lu. Measured with Y alone, in other stacks: −0.14 V for 0.1 nm of its oxide, and −0.22 V for 0.7 nm (Zheng et al., IEEE Transactions on Electron Devices, 2022).", "limits": "There is no silicon channel, gate metal or fixed charge, and the layer was put at the interface by hand. The potentials have no explicit long-range electrostatics. PET-MAD's energies favour large dipoles more than r²SCAN's do, so it probably exaggerates differences between layers. The slab's free faces can set its gap. The melt's height is fixed by an assumed volume for each oxide, which the added thickness mostly repeats.", "note": "This is one small glass. Its step scatters from glass to glass by 0.6 to 1.2 V, depending on the layer, so only the mean of many is a prediction. A state's shares are as the DFT code divides it among the atoms, and another division would give other shares.", "zero_of_the_shifts": "The blank only adds HfO₂ to HfO₂, which should shift nothing, yet its vacuum step lies 0.26 ± 0.05 V from that of the stack with no layer, for an unknown cause. So the zero of these shifts is unsure by about that much, and those from the blank were mostly more negative than the measured ones.", "threshold_shift_of_all_cells_V": {"mean": -0.288, "standard_error": 0.077, "cells": 128, "mean_from_the_stack_with_no_layer": -0.024}, "r2SCAN": {"vacuum_step_hafnia_less_silica_eV": -0.739, "slab_gap_eV": 4.142, "highest_filled_state_shares": {"Si": 0.0, "O": 0.92, "Hf": 0.04, "Y": 0.0, "Lu": 0.03}, "lowest_empty_state_shares": {"Si": 0.01, "O": 0.47, "Hf": 0.45, "Y": 0.05, "Lu": 0.01}, "threshold_shift_V": -0.68, "largest_force_left_eV_per_angstrom": 0.542, "dopants": {"Lu": {"effective_coordination_number": 4.7, "oxygen_bond_angstrom": 2.19, "share_of_its_oxygens_on_Si": 0.33, "share_of_its_oxygens_on_Hf": 0.56}, "Y": {"effective_coordination_number": 4.77, "oxygen_bond_angstrom": 2.21, "share_of_its_oxygens_on_Si": 0.3, "share_of_its_oxygens_on_Hf": 0.61}}, "Si_O_Si_bridges": 44, "oxygens_on_one_Si": 8, "O_O_bonds": 0}, "structure_from_the_learned_potentials": {"cell_angstrom": [10.5, 10.5, 29.0], "elements": "Si O O Si Si Si Si O O Si Si O Si O O O O O O Si O O Si O O O O Si O Si O Si O O O O O O Si O O O Si O Si O Si Si O Si O Si Si O O Si O O O O O O O Si O Si O O O O O O O O O Hf Hf Hf O O O Hf O Hf O Hf O Hf Hf Hf O O O Hf O O Hf Hf O O Hf Hf O O O Hf O O Hf O O Hf O O O O O Hf Hf O O Hf O O Hf O O Hf Hf O O O O O O O O O O O Hf O O O Y Y O O Lu O Y O O Y O Y O Y O O O O Lu O", "tags": "00011000001101010111011001100101111101110100111110001101111001001010101012121222221222212211211211212121112211121121212211221222211121121121112211111111111111111111", "positions_angstrom": [[0.76, 0.581, 5.864], [4.452, 4.374, 8.03], [8.65, 3.185, 6.753], [3.497, 3.662, 12.168], [8.654, 4.511, 10.289], [4.683, 7.5, 6.563], [5.706, 1.906, 5.956], [0.191, 9.733, 6.571], [2.17, 0.05, 5.211], [8.631, 1.666, 6.164], [6.287, 6.235, 10.296], [2.646, 6.574, 14.387], [9.533, 9.768, 7.713], [0.821, 8.205, 15.983], [4.379, 6.017, 5.95], [0.578, 6.637, 13.014], [1.183, 1.844, 6.789], [1.621, 0.081, 10.884], [9.028, 1.314, 12.871], [7.166, 7.916, 12.515], [5.341, 3.475, 5.692], [5.876, 10.276, 9.299], [8.232, 1.627, 11.545], [3.704, 10.429, 7.466], [3.813, 7.754, 7.919], [8.333, 0.474, 10.345], [9.371, 5.73, 11.125], [9.352, 4.511, 7.357], [2.787, 3.875, 6.053], [1.568, 5.504, 13.82], [4.206, 8.718, 5.573], [9.643, 0.691, 14.277], [0.018, 9.701, 9.023], [6.429, 8.17, 13.904], [2.984, 2.103, 12.078], [6.706, 9.132, 11.532], [7.197, 1.58, 5.414], [4.733, 6.684, 10.128], [3.212, 4.353, 9.134], [6.606, 6.523, 11.881], [8.646, 0.603, 7.406], [3.774, 4.013, 10.579], [1.56, 3.396, 7.0], [2.054, 3.38, 8.546], [3.366, 7.18, 9.336], [7.042, 4.796, 10.061], [9.966, 7.019, 11.905], [3.105, 0.753, 11.19], [2.411, 8.346, 9.908], [7.62, 7.162, 7.712], [9.89, 1.242, 5.171], [4.726, 0.668, 8.496], [6.786, 10.466, 10.609], [4.797, 3.983, 13.026], [8.622, 8.436, 7.709], [1.053, 9.238, 10.169], [7.157, 7.132, 9.265], [3.807, 1.166, 9.742], [6.584, 1.226, 11.711], [9.582, 4.357, 8.953], [0.354, 4.46, 6.722], [0.17, 8.229, 11.101], [4.675, 0.869, 5.237], [4.265, 4.461, 6.406], [0.502, 10.457, 13.967], [3.661, 10.243, 5.841], [2.503, 5.828, 9.182], [8.454, 5.859, 7.128], [4.965, 5.548, 15.964], [5.608, 1.663, 7.573], [8.647, 3.112, 11.095], [6.298, 7.531, 6.825], [4.965, 10.435, 18.27], [6.482, 1.501, 23.827], [0.652, 4.772, 14.895], [5.044, 1.5, 22.301], [3.804, 0.114, 16.481], [10.3, 4.995, 22.297], [6.157, 10.249, 22.014], [8.927, 4.994, 23.765], [3.631, 6.755, 21.822], [10.294, 1.499, 22.298], [10.166, 1.568, 19.977], [5.042, 8.501, 22.307], [3.629, 10.253, 21.819], [7.63, 10.248, 23.399], [8.889, 3.24, 21.814], [3.306, 6.731, 19.762], [7.632, 6.747, 23.399], [7.633, 3.244, 23.397], [0.166, 10.371, 18.128], [2.115, 6.51, 17.975], [3.671, 8.505, 23.779], [6.182, 1.602, 18.89], [10.116, 6.48, 18.082], [8.882, 6.75, 21.815], [3.352, 10.022, 19.678], [8.912, 10.241, 19.424], [1.23, 8.5, 23.826], [2.365, 1.291, 19.407], [2.38, 6.75, 23.404], [3.464, 3.218, 19.682], [6.166, 3.248, 22.006], [4.773, 2.916, 18.138], [7.321, 3.368, 18.491], [8.861, 3.082, 19.724], [0.916, 3.247, 22.006], [6.488, 4.996, 23.827], [1.01, 1.706, 17.955], [2.247, 1.248, 16.483], [2.147, 5.033, 20.177], [2.382, 3.247, 23.4], [9.789, 4.976, 20.12], [10.096, 8.564, 20.124], [0.909, 6.749, 22.013], [4.738, 8.497, 20.176], [0.907, 10.25, 22.013], [8.817, 7.056, 19.574], [2.378, 10.251, 23.403], [8.923, 8.5, 23.77], [8.433, 10.178, 14.828], [6.094, 8.312, 18.548], [3.673, 1.5, 23.775], [3.638, 3.246, 21.818], [0.873, 4.991, 18.654], [6.158, 6.75, 22.016], [1.236, 4.997, 23.826], [10.294, 8.5, 22.299], [5.049, 4.997, 22.302], [2.125, 3.489, 18.144], [2.841, 9.221, 17.628], [7.634, 0.548, 17.847], [8.879, 10.25, 21.812], [4.718, 4.91, 20.044], [7.151, 6.499, 18.647], [6.483, 8.499, 23.829], [4.734, 1.527, 20.291], [7.506, 8.79, 19.912], [1.23, 1.503, 23.828], [3.589, 9.24, 14.945], [0.714, 8.369, 17.927], [2.143, 8.42, 19.853], [3.676, 4.998, 23.771], [8.923, 1.494, 23.772], [5.78, 4.908, 17.898], [6.19, 5.073, 14.349], [8.927, 8.568, 17.835], [8.125, 6.099, 15.276], [5.195, 9.945, 13.658], [10.079, 3.39, 17.927], [9.285, 4.297, 15.819], [2.202, 4.536, 12.684], [9.564, 1.935, 15.348], [3.593, 7.201, 16.298], [7.217, 3.522, 15.456], [7.394, 1.395, 15.861], [6.13, 8.505, 16.594], [1.567, 8.662, 14.083], [4.634, 6.88, 18.251], [8.758, 7.778, 12.691], [5.348, 0.785, 15.271], [7.648, 1.434, 20.216], [8.082, 8.172, 15.838], [3.93, 10.165, 12.042]]}, "structure_after_r2SCAN": {"cell_angstrom": [10.5, 10.5, 29.0], "elements": "Si O O Si Si Si Si O O Si Si O Si O O O O O O Si O O Si O O O O Si O Si O Si O O O O O O Si O O O Si O Si O Si Si O Si O Si Si O O Si O O O O O O O Si O Si O O O O O O O O O Hf Hf Hf O O O Hf O Hf O Hf O Hf Hf Hf O O O Hf O O Hf Hf O O Hf Hf O O O Hf O O Hf O O Hf O O O O O Hf Hf O O Hf O O Hf O O Hf Hf O O O O O O O O O O O Hf O O O Y Y O O Lu O Y O O Y O Y O Y O O O O Lu O", "tags": "00011000001101010111011001100101111101110100111110001101111001001010101012121222221222212211211211212121112211121121212211221222211121121121112211111111111111111111", "positions_angstrom": [[0.76, 0.581, 5.864], [4.452, 4.374, 8.03], [8.65, 3.185, 6.753], [3.327, 3.631, 12.108], [8.602, 4.448, 10.258], [4.683, 7.5, 6.563], [5.706, 1.906, 5.956], [0.191, 9.733, 6.571], [2.17, 0.05, 5.211], [8.631, 1.666, 6.164], [6.246, 6.173, 10.242], [2.149, 6.337, 14.621], [9.533, 9.768, 7.713], [-0.443, 8.007, 15.986], [4.379, 6.017, 5.95], [0.38, 6.578, 12.975], [1.183, 1.844, 6.789], [1.601, 0.021, 10.892], [8.793, 1.45, 13.086], [7.037, 7.861, 12.49], [5.341, 3.475, 5.692], [5.871, 10.301, 9.325], [8.145, 1.628, 11.642], [3.704, 10.429, 7.466], [3.813, 7.754, 7.919], [8.307, 0.371, 10.558], [9.236, 5.699, 11.09], [9.352, 4.511, 7.357], [2.787, 3.875, 6.053], [1.244, 5.323, 13.75], [4.206, 8.718, 5.573], [9.308, 0.527, 14.362], [0.001, 9.736, 9.02], [6.275, 7.99, 13.886], [2.811, 2.09, 11.999], [6.557, 9.12, 11.587], [7.197, 1.58, 5.414], [4.7, 6.647, 10.09], [3.197, 4.361, 9.113], [6.54, 6.462, 11.822], [8.646, 0.603, 7.406], [3.72, 4.024, 10.565], [1.56, 3.396, 7.0], [2.054, 3.38, 8.546], [3.333, 7.168, 9.317], [6.99, 4.728, 9.99], [9.828, 6.999, 11.829], [3.066, 0.744, 11.135], [2.367, 8.313, 9.899], [7.62, 7.162, 7.712], [9.89, 1.242, 5.171], [4.726, 0.668, 8.496], [6.697, 10.48, 10.7], [4.603, 3.916, 12.997], [8.622, 8.436, 7.709], [1.008, 9.203, 10.167], [7.143, 7.096, 9.256], [3.76, 1.188, 9.692], [6.49, 1.321, 11.676], [9.582, 4.357, 8.953], [0.354, 4.46, 6.722], [0.064, 8.143, 10.983], [4.675, 0.869, 5.237], [4.265, 4.461, 6.406], [0.073, 10.186, 13.94], [3.661, 10.243, 5.841], [2.473, 5.824, 9.119], [8.454, 5.859, 7.128], [4.703, 5.216, 15.93], [5.608, 1.663, 7.573], [8.628, 3.063, 11.084], [6.298, 7.531, 6.825], [4.247, 10.139, 18.183], [5.848, 1.239, 23.741], [0.211, 4.439, 14.567], [4.41, 1.238, 22.216], [3.217, -0.161, 16.374], [9.666, 4.733, 22.211], [5.523, 9.987, 21.929], [8.293, 4.732, 23.68], [2.997, 6.493, 21.736], [9.66, 1.237, 22.213], [9.48, 1.31, 19.882], [4.408, 8.239, 22.221], [2.995, 9.991, 21.733], [6.996, 9.986, 23.314], [8.255, 2.978, 21.728], [2.75, 6.47, 19.65], [6.998, 6.485, 23.314], [6.999, 2.982, 23.312], [-0.576, 10.06, 18.018], [1.582, 6.212, 17.91], [3.037, 8.243, 23.693], [5.512, 1.298, 18.807], [9.569, 6.353, 18.118], [8.248, 6.488, 21.729], [2.804, 9.841, 19.676], [8.194, 9.943, 19.419], [0.596, 8.238, 23.741], [1.695, 0.936, 19.171], [1.746, 6.488, 23.318], [2.75, 2.9, 19.58], [5.532, 2.986, 21.92], [4.095, 2.634, 18.092], [6.696, 2.959, 18.283], [8.221, 2.814, 19.617], [0.282, 2.985, 21.92], [5.854, 4.734, 23.741], [0.274, 1.412, 17.644], [1.688, 0.992, 16.343], [1.541, 4.748, 20.105], [1.748, 2.985, 23.315], [9.168, 4.703, 20.047], [9.522, 8.321, 19.988], [0.275, 6.487, 21.928], [4.178, 8.227, 20.083], [0.273, 9.988, 21.927], [8.212, 6.758, 19.594], [1.744, 9.989, 23.317], [8.289, 8.238, 23.684], [7.972, 10.103, 14.777], [5.688, 7.991, 18.486], [3.039, 1.238, 23.69], [3.004, 2.984, 21.732], [0.289, 4.762, 18.597], [5.524, 6.488, 21.93], [0.602, 4.735, 23.741], [9.66, 8.238, 22.213], [4.415, 4.735, 22.217], [1.401, 3.165, 18.064], [2.065, 8.819, 17.135], [6.923, 0.193, 17.812], [8.245, 9.988, 21.727], [4.066, 4.62, 19.969], [6.542, 6.097, 18.793], [5.849, 8.237, 23.744], [4.037, 1.21, 20.202], [6.879, 8.484, 20.1], [0.596, 1.241, 23.742], [3.173, 9.006, 14.753], [0.192, 8.146, 17.954], [1.599, 8.231, 19.633], [3.042, 4.736, 23.686], [8.289, 1.232, 23.686], [5.183, 4.59, 17.943], [5.968, 4.927, 14.303], [7.81, 8.245, 17.926], [7.814, 5.886, 15.25], [4.872, 9.687, 13.711], [9.41, 3.212, 17.82], [8.944, 4.074, 15.676], [2.05, 4.539, 12.597], [9.394, 1.562, 15.653], [3.499, 6.998, 16.199], [7.032, 3.222, 15.103], [6.923, 1.22, 15.866], [5.427, 8.133, 16.489], [0.981, 8.384, 14.471], [4.137, 6.614, 18.22], [8.639, 7.775, 12.638], [4.896, 0.561, 15.316], [6.951, 1.181, 20.157], [7.764, 7.948, 15.764], [4.007, 10.228, 11.939]]}, "run_times": ["melt and quench of 2 cells with the learned potential PET-MAD, 64 runs (164 atoms): 2,551 to 5,134 s each on 4 vCPUs (AMD EPYC, Intel Xeon).", "r²SCAN relaxation, 128 runs (164 atoms): 140 to 786 s each on 16 vCPUs (AMD EPYC, Intel Xeon).", "HSE06 single point, 4 runs (164 atoms): 558 to 772 s each on 16 vCPUs (AMD EPYC)."]}